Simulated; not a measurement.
{"formula": "SrZr6O2F22", "space_group": "P6_3mc", "property": "point defect", "of": {"defect": "F on O's site", "site": ["O", "2b", "1/3", "2/3", 0.3535]}, "method": {"name": "r²SCAN supercell at one k-point, searched from several starting structures in PBEsol, relaxed in VASP, given its energies by single points in our DFT code, corrected for its size, and set against HSE06's band edges", "program": "VASP 6.6.1 for the supercells' structures, with our DFT code for their energies, our DFT code for the band edges and the permittivity, and pydefect 0.10.1 for the correction", "known_error": "This sort of defect wasn't checked systematically, but donors' levels deeper than 0.1 eV were 0.4 eV from measured ones on average, and anion vacancies' 0.6 eV; formation energies were 0.5 eV off for Schottky and Frenkel pairs, nearly all in halides, and a like calculation of neutral oxygen vacancies was 0.8 eV off. All those tests but the oxygen vacancies' had VASP's energies for the supercells, and not our DFT code's. The cells weren't relaxed again in our DFT code, which would usually change the energies only slightly."}, "notes": ["Charges from +1 to −1 were calculated, in a supercell of 186 atoms whose images lie 13.0 Å apart. There, at one mean-value k-point, away from Γ, VASP relaxed eleven defect structures with PBEsol, and then, with r²SCAN, the best at each charge that the defect held. A relaxation stops, often at its first step in the second functional, once it is predicted to gain under 4 meV more in the first or 8 meV in the second, and that gain is counted. One that runs out of steps may have up to 50 meV left. The size correction (after Kumagai and Oba) uses a static permittivity of 11 to 32 by axis. Of two sites it is on the one that is lowest at a charge of +1, by 0.95 eV in PBEsol. Its other charges were started only there, and on another site its levels may differ.", "The remaining notes are on the crystal's structure and ground state.", "The gap of a halide in r²SCAN is typically 25 to 35% too narrow, by our tests."], "caution": "Some of these results are doubtful; see the notes after them.", "values": {"host_band_gap_eV": 6.78, "stable_charges": [1], "further_charges_may_be_stable": true, "transition_levels": [], "formation_energy_with_fermi_level_at_valence_band_top_eV": {"+1": -5.79}, "formation_energy_with_fermi_level_in_mid_gap_eV": -2.4, "growth_for_these_energies": {"favours_the_defect": "most", "chemical_potentials_from_elements_at_0_K_eV": {"F": -5.03, "O": -5.75}, "in_equilibrium_with": ["solid ZrF₄ from the Materials Project", "solid SrZrF₆ from the Materials Project", "solid Zr₃O from the Materials Project"]}, "opposite_growth": {"chemical_potentials_from_elements_at_0_K_eV": {"F": -2.81, "O": -1.1}, "in_equilibrium_with": ["O₂ gas at 1000 K and 1 bar", "solid SrZr₃O₄F₆ (structure by analogy)", "solid ZrO₂ from the Materials Project"], "adds_to_formation_energy_eV": 2.43}}, "structure": {"cell": {"a": 7.51, "c": 15.03}, "sites": [["Sr", "2b", "1/3", "2/3", 0.0069], ["Zr", "6c", 0.1731, 0.8269, 0.3751], ["Zr", "6c", 0.1791, 0.8209, 0.652], ["O", "2b", "1/3", "2/3", 0.3535], ["O", "2b", "1/3", "2/3", 0.6772], ["F", "2a", 0, 0, 0.3074], ["F", "6c", 0.1135, 0.8865, 0.118], ["F", "6c", 0.1244, 0.8756, 0.9275], ["F", "6c", 0.1971, 0.8029, 0.5148], ["F", "6c", 0.4918, 0.5082, 0.1143], ["F", "6c", 0.493, 0.507, 0.9114], ["F", "12d", 0.0019, 0.331, 0.7635]], "relaxed_in": "r²SCAN", "starting_structure": "a guess, made by putting other elements into another crystal's structure, and relaxing or resizing it with learned potentials"}, "ground_state": {"method": "r²SCAN", "program": "our DFT code", "energy_above_hull_meV_per_atom": 0, "magnetic_order": "none"}, "notes_on_the_results": {"notes": ["The perfect crystal gains by a distortion that a defect or a carrier set off in another calculation, so it is probably unstable at 0 K, and these numbers are for the undistorted form.", "Aligned by the mean electrostatic potential, HSE06's valence-band top lies 0.80 eV below r²SCAN's, and its conduction-band bottom 0.49 eV above r²SCAN's, whose gap is 5.48 eV with the supercell's settings. Unless it is said below, a deep level stays put while those edges move, so its depth changes by that edge's shift.", "The formation energies and levels are from single points in our DFT code with r²SCAN, at the same k-point, on the structures that VASP relaxed: the perfect cell's and the defect's at a charge of +1, and also as the trapped electron distorts it. The elements' energies are our DFT code's too, as the chemical potentials are. The structures, the spins, the orbitals that decide which states count and the relaxation that follows a capture are VASP's. So are r²SCAN's own gap and band edges above, and the energy by which the perfect crystal traps a carrier, which therefore compares only roughly with the energies here.", "It isn't known whether the defect can turn negative.", "At a charge of +1, it has 3 Zr at 2.28 Å and 9 F at 2.37 to 2.75 Å, where O had 3 Zr at 2.11 Å and 9 F at 2.42 to 2.87 Å, and lies 0.3 Å off the site. At a charge of 0 the defect has the localised electron. 87% of its orbital is on one Zr. The Zr's 9 bonds to F, of 2.08 to 2.28 Å, change by between −0.02 and +0.38 Å.", "The following capture's numbers are only for information, and aren't settled, since the energy of one of its two charges isn't. At a charge of 0 the defect can capture a hole from the valence-band top, which frees 5.63 eV. The atoms then move, by 3.2 amu^½ Å in mass-weighted distance, and give 1.53 eV to phonons, so the emission peaks at 4.10 eV. Of that relaxation, 0.46 eV is the correction for the cell's size, mostly for the ions' polarisation beyond it. The motion and its forces are only those within the cell. By the forces that set off that motion, the phonons' mean energy is 60 meV, and so the Huang–Rhys factor is 26. That makes the band 0.71 eV wide at half its height in the cold, and 0.79 eV at 300 K. The two states' parabolas cross 2.7 eV up, which is the classical barrier to capture without light. Any error in HSE06's gap passes into these energies.", "At a charge of −1 the extra electrons spread widely from each of the search's usual starting structures that settled in PBEsol, whose conduction band lies too low. A DX centre isn't ruled out.", "An electron traps itself beside it by 1.14 eV, and in the perfect crystal by 1.08 eV, both by VASP, so the defect hardly binds it, and the energy and levels at a charge of 0 aren't counted.", "These numbers aren't settled, and are only for information. With the Fermi level at the valence-band top, the formation energy came out at −0.15 eV at a charge of 0. A localised carrier's energy is from an orbital of the distorted cell without it, and moves with its band edge from r²SCAN to HSE06. Counted from the valence-band top, the runs put the level (+1/0) at 5.63 eV.", "F₂ and O₂ are taken as no richer than at 1000 K and 1 bar, and all else is at 0 K. With the Fermi level less than 5.79 eV above the valence-band top its energy is below zero, so it would form until it had pushed the Fermi level back.", "Only the nearest neighbours are listed, so longer bonds may be left out. HSE06 often makes so wide a gap too narrow, by a few tenths of an eV or, in the widest, by over 2 eV, so levels may lie further from one edge or both than is given, and one just inside the true gap may be missed. The edges' error also passes into the formation energies of charged states, and of those with a shallow or localised carrier."]}, "run_times": {"this_property": ["Our DFT code, r²SCAN single point (62 atoms, 18 k-points): 38 s on 4 vCPUs (AMD EPYC).", "Our DFT code, HSE06 single point with band energies (62 atoms, 18 k-points, bands at 1 k-point): 3.6 min on 32 vCPUs (AMD EPYC).", "Our DFT code, r²SCAN single point with band energies (62 atoms, 32 k-points, bands at 4 k-points): 21 s on 16 vCPUs (AMD EPYC).", "Our DFT code, r²SCAN DFPT Γ-point phonons, permittivity and Born charges with their ground state (62 atoms, 18 k-points, further k-points of its own for the field's response): 4.3 min on 16 vCPUs (AMD EPYC).", "pydefect, finite-size charge corrections, 14 runs: 2 to 6 s each on 4 vCPUs (AMD EPYC), summing to 45 s.", "Our DFT code, r²SCAN single point, 3 runs (186 atoms, 1 k-point): from 2.9 min to 5.1 min (both of those: charged cell) on 4 vCPUs (Intel Xeon), summing to 13 min.", "Our DFT code, r²SCAN single point with band energies (62 atoms, 32 k-points, bands at 13 k-points): 3.0 min on 4 vCPUs (Intel Xeon).", "Its runs, timed or not, include those on the perfect crystal, and any on an element, but not those behind its hull of competing phases."]}}